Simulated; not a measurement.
{"subject": "Diffusion of one Ir adatom at an A step (with a square microfacet), with Ti in every second site of its edge, of Ir(111)", "series": ["Ir adatoms at an A step (with a square microfacet) of Ir(111), with a solute in its edge, in which the solute changes"], "substrate": "The cell has Ir₇₈Ti₂ and one adatom, in 10.84 × 11.18 Å at 90°, and is 24.3 Å high. It was cut from the fcc crystal (a = 3.834 Å in r²SCAN+rVV10), with close-packed rows along x, and its lowest 40 atoms are held. The slab is the vicinal (3 2 2) face, whose straight steps have no kinks and lie only four or five rows apart. The added element's arrangement is a chosen model, and wasn't compared with others, such as mixed, clustered or misfitted ones. The clean slab was relaxed in each semilocal method, also from one random shake, which found nothing lower by over 0.02 eV. No other reconstruction was tried, whatever the real face does.", "method": {"r²SCAN+rVV10": "Plane-wave PAW in the DFT code, with a cutoff of 570 eV (the middle of a smooth one), 3 × 3 k-points centred on Γ, Gaussian smearing of 0.15 eV extrapolated to zero, and a dipole correction. Spin is collinear, with a free moment. Each site and saddle is converged to 0.03 eV/Å on DFT's own forces, and each saddle's DFT curvature along its path is negative or nearly zero, unless a doubt says otherwise. Forces had an SCF tolerance of 1e-6 eV an atom, which is looser than the default. Each energy had the default, and the program's search for lower electronic states.", "PBEsol": "Converged in the same way at its own lattice constant (-0.1%), with a cutoff of 420 eV. Its points began at r²SCAN+rVV10's, and it had no search of its own for other sites or paths.", "RPBE": "Converged in the same way at its own lattice constant (+1.4%), with a cutoff of 420 eV. Its points began at r²SCAN+rVV10's, and it had no search of its own for other sites or paths.", "search": "The learned potential PET-MAD-S v1.6.0, corrected to this case's 41 r²SCAN+rVV10 points, proposed the structures. From 22 unlike places it found 9 sites and traced 6 paths between sites, and 5 exchanges with one surface atom, of which DFT followed the lowest if it came within about 0.6 eV of the hops. Every energy here is DFT's, but which sites a saddle joins, and the stability of each point in other directions, rest on that corrected potential.", "left_out": "The energies have no zero-point or thermal part, and no spin–orbit coupling. The cell is neutral, and the surface has no defects but those named."}, "known_errors": ["Against 5 measured barriers along steps, r²SCAN+rVV10's median error is 35% (0.27 eV), and against 10 measured Ehrlich–Schwoebel barriers it is 0.15 eV (120% of their mean size), with 0.68 eV the worst. PBEsol's are 39% and 136%, and RPBE's 30% and 98%. Always guessing the median measured value would err by 18% and 0.05 eV (44%), so both miss our marks. It was noticed afterwards that one measured descent probably counts from a trap at the step's brink. Counted so, r²SCAN+rVV10's median error falls to 0.10 eV (85%), which still misses. Real steps have kinks, at which descent can be easier. On flat faces, mostly of metals, r²SCAN+rVV10's barriers have a median error of 26% against 87 measurements, which misses our mark of 20%.", "Against 26 measured adsorption energies of metal atoms, nearly all on metals, r²SCAN+rVV10's median error is 26% (0.53 eV; always guessing the measured median gives 15%), and it binds too strongly in 21. That misses our mark of 10%.", "A harder search from other starts, begun on another potential, was made for 7 random cases of this sort (1 slower one had not ended, and may do worse). It changed none of 27 barriers by over 0.03 eV, and 1 more had a value in only one of the searches. Rearranged structures are only met by chance, and it met one over 0.1 eV below the usual search's lowest in none of those cases.", "In 4 random cases at steps, one more layer with a finer k-mesh and more vacuum changed barriers by a mean of 0.02 eV (4% of their mean size) and at most 0.05 eV, and adsorption energies by a mean of 0.01 eV (1% or less of their mean size) and at most 0.01 eV. It changed one case's Ehrlich–Schwoebel barriers by more, from +0.09 to -0.06 eV by a hop, and from -0.07 to -0.16 by exchange. Wider terraces weren't tried. "], "meanings": "An adsorption energy is from the clean slab and the free atom, and is negative where the atom binds. The terrace's hop runs along the step, between the first and second rows behind the edge's own. A barrier for descending counts from the lowest site at the brink, or from the terrace's if the brink has none. An Ehrlich–Schwoebel barrier is the descent's saddle less that of the terrace's hop. In an exchange the adatom takes the place of an atom of the edge, and pushes it out to the step's foot. Exchange on the terrace and along the foot isn't covered, though on some (100) faces it is the terrace's easier move.", "energies_eV": {"barrier for hopping along the step's foot": {"r²SCAN+rVV10": 1.443, "PBEsol": 1.433, "RPBE": 1.302}, "barrier for descending by a hop": {"r²SCAN+rVV10": 0.859, "PBEsol": 0.896, "RPBE": 0.711}, "Ehrlich–Schwoebel barrier, by a hop": {"r²SCAN+rVV10": -0.374, "PBEsol": -0.382, "RPBE": -0.54}, "barrier for descending by exchange": {"r²SCAN+rVV10": 0.091, "PBEsol": 0.109, "RPBE": 0.164}, "Ehrlich–Schwoebel barrier, by exchange": {"r²SCAN+rVV10": -1.142, "PBEsol": -1.169, "RPBE": -1.087}, "energy at the step's foot, from the terrace": {"r²SCAN+rVV10": -1.738, "PBEsol": -1.726, "RPBE": -1.466}, "adsorption energy at the step's foot": {"r²SCAN+rVV10": -7.305, "PBEsol": -8.005, "RPBE": -6.347}}, "agreement_between_methods": ["The barrier for hopping along the step's foot spans 0.141 eV among these 3 methods, or 10% of their mean size.", "The adsorption energy at the step's foot spans 1.658 eV among these 3 methods, or 23% of their mean size.", "Of descent by a hop and descent by exchange, descent by exchange is lower in r²SCAN+rVV10, PBEsol and RPBE.", "They agree on the sign of each energy that more than one of them gives."], "rates_per_second": {"about": "At 25, 100, 250 and 400 °C, for crossing one copy of that saddle from the site that its barrier counts from, by transition-state theory with no tunnelling or recrossing. Every method takes r²SCAN+rVV10's prefactors, which treat the adatom alone, on a held slab, as a quantum harmonic oscillator. The prefactors haven't been checked against measurements, and an error of 0.1 eV in a barrier changes a rate 49-fold at 25 °C and 5.6-fold at 400 °C.", "hopping on the terrace": {"prefactor": "2.4e12, 2.4e12, 2.4e12, 2.4e12 (from vibrations of 2.8, 2.9 and 4.7 THz at the site, and 3.1 and 5.0 THz across the saddle)", "r²SCAN+rVV10": "3.6e4, 1.4e6, 8.4e7, 8.3e8", "PBEsol": "4.3e3, 2.5e5, 2.5e7, 3.2e8", "RPBE": "2.7e4, 1.1e6, 7.0e7, 7.2e8", "fastest_over_slowest": "8.5, 5.5, 3.4, 2.6"}, "hopping along the step's foot": {"prefactor": "5.0e12, 5.0e12, 4.9e12, 4.9e12 (from vibrations of 2.8, 3.4 and 4.8 THz at the site, and 1.9 and 4.8 THz across the saddle)", "r²SCAN+rVV10": "2.0e-12, 1.6e-7, 6.2e-2, 7.8e1", "PBEsol": "3.0e-12, 2.2e-7, 7.8e-2, 9.2e1", "RPBE": "4.9e-10, 1.3e-5, 1.4e0, 8.8e2", "fastest_over_slowest": "2.4e2, 80, 23, 11"}, "descending by a hop": {"prefactor": "2.6e12, 2.6e12, 2.6e12, 2.6e12 (from vibrations of 2.6, 2.7 and 5.1 THz at the site, and 2.6 and 5.2 THz across the saddle)", "r²SCAN+rVV10": "7.9e-3, 6.5e0, 1.4e4, 9.6e5", "PBEsol": "1.9e-3, 2.1e0, 6.1e3, 5.1e5", "RPBE": "2.5e0, 6.5e2, 3.7e5, 1.2e7", "fastest_over_slowest": "1.3e3, 3.2e2, 61, 24"}, "descending by exchange": {"prefactor": "2.4e12, 2.4e12, 2.4e12, 2.4e12 (assumed to be that for hopping on the terrace, so these rates may be tenfold off or more)", "note": "The barrier is under 3 kT from 100 °C in r²SCAN+rVV10, and from 250 °C in PBEsol, and from 400 °C in RPBE. The motion is then no longer by separate hops, and the rate is only a scale.", "r²SCAN+rVV10": "7.1e10, 1.4e11, 3.2e11, 5.1e11", "PBEsol": "3.5e10, 8.2e10, 2.2e11, 3.7e11", "RPBE": "4.1e9, 1.5e10, 6.4e10, 1.4e11", "fastest_over_slowest": "17, 9.7, 5, 3.5"}}, "sites_and_saddles_in_r²SCAN+rVV10": {"terrace site": {"nearest_neighbours_A": "1 Ir at 2.43, 2 Ir at 2.45", "distance_beyond_the_edge's_row_A": -2.95, "height_over_the_edge's_row_A": 1.79, "most_displaced_atom_of_the_slab": "Ir, by 0.22 Å", "adatom's_Bader_charge_e": -0.11, "adatom's_Hirshfeld_moment_muB": 0.96, "cell's_moment_muB": 2.68, "change_in_the_work_function_eV": -0.3, "atoms_around_the_adatom_A": "Ir 0.00 0.00 0.00; Ir 0.00 1.41 -1.99; Ir -1.51 -1.17 -1.53; Ir 1.51 -1.17 -1.53; Ir 0.00 -3.31 -1.15; Ir 2.73 1.24 -2.04; Ir -2.73 1.24 -2.04; Ir 0.00 -0.74 -3.86"}, "saddle on the terrace": {"nearest_neighbours_A": "1 Ir at 2.39, 1 Ir at 2.41", "distance_beyond_the_edge's_row_A": -3.4, "height_over_the_edge's_row_A": 1.93, "most_displaced_atom_of_the_slab": "Ir, by 0.19 Å", "adatom's_Bader_charge_e": -0.08, "adatom's_Hirshfeld_moment_muB": 1.3, "cell's_moment_muB": 2.55, "change_in_the_work_function_eV": -0.34, "adatom's_rough_share_of_the_motion_along_the_path": 0.92, "atoms_around_the_adatom_A": "Ir 0.00 0.00 0.00; Ir 0.71 -1.64 -1.59; Ir -0.78 0.90 -2.09; Ir 1.97 0.80 -2.03; Ir -2.07 -1.46 -1.60; Ir 3.39 -1.51 -1.66; Ir 0.64 3.11 -2.58; Ir -3.47 0.81 -2.11; Ti -0.75 -3.88 -1.23; Ir -0.73 -1.20 -3.93"}, "site at the brink": {"energy_over_the_terrace_site_eV": -0.771, "nearest_neighbours_A": "1 Ti at 2.35, 1 Ir at 2.44, 1 Ir at 2.48", "distance_beyond_the_edge's_row_A": -0.55, "height_over_the_edge's_row_A": 1.79, "most_displaced_atom_of_the_slab": "Ti, by 0.27 Å", "adatom's_Bader_charge_e": -0.46, "adatom's_Hirshfeld_moment_muB": 0.0, "change_in_the_work_function_eV": -0.23, "atoms_around_the_adatom_A": "Ir 0.00 0.00 0.00; Ti 1.38 -1.14 -1.53; Ir -1.58 -0.93 -1.60; Ir -0.18 1.40 -2.04; Ir 2.53 1.32 -2.08; Ir -2.94 1.32 -2.09; Ir -0.19 -0.72 -3.85"}, "saddle of the descent by a hop": {"energy_over_the_terrace_site_eV": 0.089, "nearest_neighbours_A": "1 Ti at 2.27, 1 Ir at 2.35", "distance_beyond_the_edge's_row_A": 0.86, "height_over_the_edge's_row_A": 1.78, "most_displaced_atom_of_the_slab": "Ti, by 0.18 Å", "adatom's_Bader_charge_e": -0.51, "adatom's_Hirshfeld_moment_muB": 0.24, "cell's_moment_muB": 0.37, "change_in_the_work_function_eV": -0.05, "adatom's_rough_share_of_the_motion_along_the_path": 0.98, "atoms_around_the_adatom_A": "Ir 0.00 0.00 0.00; Ti 1.41 0.35 -1.75; Ir -1.39 0.47 -1.84; Ir -0.02 2.72 -2.36; Ir -1.39 -1.60 -3.58; Ir -0.02 0.67 -4.12; Ir 1.33 -1.62 -3.62"}, "saddle of the descent by exchange": {"energy_over_the_terrace_site_eV": -0.68, "nearest_neighbours_A": "1 Ti at 2.30, 1 Ir at 2.49, 1 Ir at 2.54", "distance_beyond_the_edge's_row_A": -0.6, "height_over_the_edge's_row_A": 1.57, "most_displaced_atom_of_the_slab": "Ti, by 0.72 Å", "adatom's_Bader_charge_e": -0.49, "adatom's_Hirshfeld_moment_muB": 0.0, "change_in_the_work_function_eV": -0.19, "adatom's_rough_share_of_the_motion_along_the_path": 0.61, "atoms_around_the_adatom_A": "Ir 0.00 0.00 0.00; Ti -1.04 -1.58 -1.31; Ir 0.78 1.45 -1.87; Ir 1.97 -0.84 -1.36; Ir -1.92 1.31 -1.79; Ir -3.38 -0.87 -1.40; Ir 0.76 -0.73 -3.66; Ir -1.92 -0.70 -3.62; Ir 3.50 1.31 -1.86"}, "site at the step's foot": {"energy_over_the_terrace_site_eV": -1.738, "nearest_neighbours_A": "1 Ti at 2.52, 1 Ir at 2.52, 1 Ir at 2.54, 1 Ir at 2.57, 1 Ir at 2.78", "distance_beyond_the_edge's_row_A": 2.24, "height_over_the_edge's_row_A": 0.01, "most_displaced_atom_of_the_slab": "Ti, by 0.09 Å", "adatom's_Bader_charge_e": -0.34, "adatom's_Hirshfeld_moment_muB": 0.0, "change_in_the_work_function_eV": -0.01, "atoms_around_the_adatom_A": "Ir 0.00 0.00 0.00; Ti 1.44 2.03 -0.39; Ir -1.30 2.12 -0.43; Ir -1.36 0.09 -2.15; Ir 1.41 0.08 -2.15; Ir 0.03 -2.18 -1.73; Ir 0.06 2.41 -2.68; Ir -2.69 -2.21 -1.80; Ir 2.77 -2.20 -1.79"}, "saddle along the step's foot": {"energy_over_the_terrace_site_eV": -0.295, "nearest_neighbours_A": "1 Ti at 2.44, 1 Ir at 2.44, 1 Ir at 2.68", "distance_beyond_the_edge's_row_A": 2.77, "height_over_the_edge's_row_A": -0.07, "most_displaced_atom_of_the_slab": "Ti, by 0.23 Å", "adatom's_Bader_charge_e": -0.36, "adatom's_Hirshfeld_moment_muB": 0.0, "change_in_the_work_function_eV": -0.02, "adatom's_rough_share_of_the_motion_along_the_path": 0.93, "atoms_around_the_adatom_A": "Ir 0.00 0.00 0.00; Ti 0.21 2.40 -0.40; Ir 0.24 0.64 -2.34; Ir -1.14 -1.65 -1.78; Ir 1.57 -1.63 -1.75; Ir -2.50 0.63 -2.16; Ir -2.44 2.68 -0.46; Ir 2.97 0.63 -2.17; Ir 2.90 2.70 -0.48; Ir -1.11 2.93 -2.70"}}, "clean_surface": {"work_function_eV": {"r²SCAN+rVV10": 5.04, "PBEsol": 5.01, "RPBE": 4.77}}, "free_atom": {"moment_muB": {"r²SCAN+rVV10": 3.0, "PBEsol": 3.0, "RPBE": 3.0}}, "run_times": ["r²SCAN+rVV10 relaxation of a bulk metal in the DFT code (1 atoms): 12 s on 8 vCPUs (AMD EPYC).", "r²SCAN+rVV10 relaxation of a clean slab (80 atoms): 1,641 s on 16 vCPUs (AMD EPYC).", "search for sites and paths on the learned potential PET-MAD-S v1.6.0 (81 atoms): 488 s on 8 vCPUs (Intel Xeon).", "r²SCAN+rVV10 single points that steer the search in the DFT code, 9 runs (81 atoms): 291 to 1,514 s each on 16 vCPUs (AMD EPYC, Intel Xeon).", "search for sites and paths on the learned potential PET-MAD-S v1.6.0, corrected to the DFT points so far, 4 runs (81 atoms): 353 to 785 s each on 8 vCPUs (AMD EPYC, Intel Xeon).", "r²SCAN+rVV10 points that settle a minimum, and its search for lower states, in the DFT code, 4 runs (81 atoms): 1,152 to 2,663 s each on 16 vCPUs (AMD EPYC, Intel Xeon).", "r²SCAN+rVV10 points that settle a saddle, and its search for lower states, in the DFT code, 5 runs (81 atoms): 1,942 to 4,711 s each on 16 vCPUs (AMD EPYC, Intel Xeon).", "r²SCAN+rVV10 single point of a clean slab, with the search for lower states, in the DFT code (80 atoms): 1,769 s on 16 vCPUs (AMD EPYC).", "r²SCAN+rVV10 states of a free atom in the DFT code (1 atoms): 242 s on 8 vCPUs (AMD EPYC).", "r²SCAN+rVV10 single points for the adatom's vibrations in the DFT code, 6 runs (81 atoms): 350 to 7,559 s each on 16 vCPUs (AMD EPYC, Intel Xeon).", "PBEsol relaxation of a bulk metal in the DFT code (1 atoms): 8 s on 8 vCPUs (AMD EPYC).", "PBEsol relaxation of a clean slab, 2 runs (80 atoms): 56 to 410 s each on 16 vCPUs (AMD EPYC).", "PBEsol single point of a clean slab, with the search for lower states, in the DFT code (80 atoms): 1,137 s on 16 vCPUs (Intel Xeon).", "PBEsol states of a free atom in the DFT code (1 atoms): 30 s on 8 vCPUs (AMD EPYC).", "PBEsol points that settle a minimum, and its search for lower states, in the DFT code, 3 runs (81 atoms): 394 to 775 s each on 16 vCPUs (AMD EPYC, Intel Xeon).", "PBEsol points that settle a saddle, and its search for lower states, in the DFT code, 5 runs (81 atoms): 501 to 1,182 s each on 16 vCPUs (AMD EPYC, Intel Xeon).", "RPBE relaxation of a bulk metal in the DFT code (1 atoms): 9 s on 8 vCPUs (AMD EPYC).", "RPBE relaxation of a clean slab, 2 runs (80 atoms): 59 to 407 s each on 16 vCPUs (AMD EPYC).", "RPBE single point of a clean slab, with the search for lower states, in the DFT code (80 atoms): 391 s on 16 vCPUs (AMD EPYC).", "RPBE states of a free atom in the DFT code (1 atoms): 49 s on 8 vCPUs (AMD EPYC).", "RPBE points that settle a minimum, and its search for lower states, in the DFT code, 3 runs (81 atoms): 465 to 704 s each on 16 vCPUs (AMD EPYC, Intel Xeon).", "RPBE points that settle a saddle, and its search for lower states, in the DFT code, 5 runs (81 atoms): 567 to 782 s each on 16 vCPUs (AMD EPYC)."]}